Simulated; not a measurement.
{"formula": "KGaAs2O7", "space_group": "P-1", "property": "band gap", "method": {"name": "HSE06, without phonons or spin–orbit coupling, but for the values that name the coupling", "program": "dft"}, "notes": ["Coordinates of k are in the reciprocal axes of the conventional cell."], "values": {"band_gap_eV": 5.06, "gap_type": "indirect", "valence_top_at": "zone-boundary point k = (0, 0, 0.5)", "conduction_bottom_at": "Γ", "least_direct_gap_eV": 5.14, "least_direct_gap_at": "Γ", "band_gap_with_spin_orbit_eV": 5.06}, "structure": {"cell": {"a": 6.293, "b": 6.381, "c": 8.195, "alpha": 96.24, "beta": 104.06, "gamma": 103.8}, "sites": [["K", "1a", 0, 0, 0], ["K", "1b", 0, 0, 0.5], ["Ga", "2i", 0.3757, 0.6926, 0.2242], ["As", "2i", 0.1735, 0.4652, 0.8096], ["As", "2i", 0.4829, 0.2457, 0.3343], ["O", "2i", 0.0913, 0.6964, 0.2807], ["O", "2i", 0.208, 0.6513, 0.9788], ["O", "2i", 0.2318, 0.6157, 0.6477], ["O", "2i", 0.3112, 0.3767, 0.2225], ["O", "2i", 0.334, 0.2895, 0.83], ["O", "2i", 0.4272, 0.0025, 0.213], ["O", "2i", 0.4476, 0.2363, 0.5286]], "relaxed_in": "r²SCAN", "starting_structure": "a measured one from the Crystallography Open Database"}, "ground_state": {"method": "r²SCAN", "program": "dft", "energy_above_hull_meV_per_atom": 0, "band_gap_eV": 3.83, "magnetic_order": "none"}, "notes_on_the_results": {"notes": ["Spin–orbit coupling doesn't change the gap in r²SCAN on this structure, and so is taken not to change HSE06's."], "on_the_method": {"known_error": "In our tests on crystals other than halides to which it gave 4 to 6 eV, HSE06 missed 14 measured band gaps by 0.4 eV on average, nearly always too narrow, and 28 edges of absorption by as much, either way."}}, "run_times": {"this_property": ["HSE06 single point with band energies (22 atoms, 18 k-points, bands at 6 k-points): 27 s on 16 vCPUs (AMD EPYC).", "r²SCAN+SOC single point with band energies (22 atoms, 40 k-points, with a search for the band edges over many further k-points): 26 s on 16 vCPUs (AMD EPYC).", "Together these used 14 vCPU-minutes.", "Of these, the runs added for a study of the band edges with spin–orbit coupling (methods run: r²SCAN+SOC) used 6.9 vCPU-minutes.", "A calculation may also rest on runs that weren't added for it."]}}